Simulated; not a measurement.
{"formula": "LiScHfO4", "space_group": "Imma", "property": "refractive index and optical absorption", "method": {"name": "r²SCAN by independent particles, moved to HSE06's gap, without excitons, local fields, phonons or spin–orbit coupling", "program": "dft", "known_error": "In our tests on 54 crystals with direct gaps over 1.2 eV, it missed the refractive index measured below the gap by 3% on average, while Abbe numbers were about a quarter too high, and absorption near the edge was often only half the measured."}, "notes": ["The remaining notes are on the crystal's structure and ground state.", "The gap in r²SCAN is typically 20 to 30% too narrow, by our tests."], "structure": {"cell": {"a": 6.221, "b": 6.31, "c": 8.879}, "sites": [["Li", "4e", 0, 0.25, 0.6313], ["Sc", "4c", 0.25, 0.25, 0.25], ["Hf", "4a", 0, 0, 0], ["O", "8h", 0, 0.0256, 0.2329], ["O", "8i", 0.2225, 0.25, 0.0097]], "relaxed_in": "r²SCAN", "starting_structure": "a calculated one from the Alexandria database"}, "values": {"refractive_index_at_long_wavelengths": 1.88, "electronic_permittivity": 3.54, "refractive_index_at_589_nm": 1.91, "refractive_index_at_589_nm_by_polarisation": {"along a": 1.9, "along b": 1.93, "along c": 1.91}, "birefringence_at_long_wavelengths": 0.029, "birefringence_at_589_nm": 0.03, "abbe_number": 43, "onset_of_direct_absorption_at_1_per_μm_eV": 5.67, "onset_above_band_gap_eV": 0.19, "onset_of_direct_absorption_at_10_per_μm_eV": 6.07, "direct_absorption_at_589_nm_per_μm": 0, "efficiency_of_an_ideal_solar_cell_0.5_μm_thick_by_direct_absorption_percent": 0.0}, "ground_state": {"method": "r²SCAN", "program": "dft", "energy_above_hull_meV_per_atom": 80, "magnetic_order": "none"}, "notes_on_the_results": {"notes": ["Every transition is moved up by 1.18 eV, which makes the least direct gap 5.48 eV, as in HSE06. That is also its band gap.", "The transition across r²SCAN's least direct gap, at Γ, is weak: its Kane energy 2|p|²/m is 0.27 eV, as a mean over polarisations (0.57 along a, 0.08 along b and 0.16 along c). Several states lie at each end, and the Kane energy is summed over those at one end. The first transition at that point whose mean Kane energy is 1 eV or more lies 0.37 eV higher.", "Some polarisation reaches 1 per μm at 5.54 eV, and at 5.83 eV all of them do, a spread of 0.29 eV. By axis, it is first reached at 5.54 eV along a, 5.83 eV along b and 5.80 eV along c.", "Up to 12 eV, the mean ε₂, smoothed by 0.1 eV, has peaks of 3.2 at 7.5 eV and 7.0 at 10.1 eV.", "The onsets share the error of HSE06's gap. In our tests on crystals other than halides to which it gave 4 to 6 eV, HSE06 missed 14 measured band gaps by 0.4 eV on average, nearly always too narrow, and 28 edges of absorption by as much, either way."]}, "run_times": {"this_property": ["HSE06 single point with band energies (14 atoms, 3×3×3 k-mesh, bands at 5 k-points): 20 s on 16 vCPUs (Intel Xeon).", "r²SCAN single point with independent-particle optics (14 atoms, 5×5×5 k-mesh, 124 bands, k·p interpolation between the k-points): 82 s on 4 vCPUs (Intel Xeon).", "r²SCAN single point with independent-particle optics (14 atoms, 5×5×5 k-mesh, 1 k-point for the optics, 44 empty bands): 38 s on 4 vCPUs (Intel Xeon).", "Together these used 13 vCPU-minutes."]}}